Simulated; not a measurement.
{"formula": "CaCrF4", "space_group": "I4/mcm", "property": "electric field gradients and quadrupole couplings", "method": {"name": "r²SCAN+U (U = 1 eV on Cr)", "program": "dft", "known_error": "In our tests on 74 crystals, none a known magnet or with a U, 83 quadrupole couplings lay typically 10% from the measured ones, but small ones can be far off, and in four salts with nearly degenerate d orbitals Fe's Mössbauer splittings were mostly 1.6 to 3 times too large."}, "notes": ["The gradients are for atoms at rest. Vzz is the tensor's principal value of largest size. A coupling is the size of eQVzz/h, for the isotope's tabulated quadrupole moment Q (Stone, IAEA, INDC(NDS)-0833, 2021).", "The gradients are those of the magnetic state, whose order, uneven filling of the orbitals or slight distortion can give a site a gradient or an asymmetry that the structure's symmetry forbids. Where it makes a site's atoms differ, the largest is given. An NQR line leaves out the hyperfine field of that order, which would split it.", "The remaining notes are on the crystal's structure and ground state.", "In our tests on five chlorides and bromides, the gap in r²SCAN with a U was up to 1.5 eV too narrow. We have tested no fluoride, whose gap may be several eV too narrow.", "r²SCAN+U can choose the wrong magnetic order, or give one to a crystal that really has none."], "caution": "Some of these results are doubtful; see the notes after them.", "values": {"sites": {"Ca": {"Vzz_1e21_V_per_m2": 1.36, "asymmetry": 0.0, "Vzz_axis": "along c", "isotope": "43Ca", "quadrupole_coupling_size_MHz": 1.34, "highest_NQR_line_MHz": 0.288}, "Cr": {"Vzz_1e21_V_per_m2": -0.36, "asymmetry": 0.96, "isotope": "53Cr", "quadrupole_coupling_size_MHz": 1.32, "highest_NQR_line_MHz": 0.753}, "F": {"Vzz_1e21_V_per_m2": 4.63, "asymmetry": 0.5}}}, "structure": {"cell": {"a": 5.421, "c": 10.592}, "sites": [["Ca", "4a", 0, 0, 0.25], ["Cr", "4d", 0, 0.5, 0], ["F", "16l", 0.185, 0.685, 0.13]], "relaxed_in": "r²SCAN+U (U = 1 eV on Cr)", "starting_structure": "a calculated one from the Alexandria database"}, "ground_state": {"method": "r²SCAN+U", "program": "dft", "energy_above_hull_meV_per_atom": 0, "magnetic_order": "ferromagnetic", "kind_of_order_is_decided_in_this_method": false}, "notes_on_the_results": {"notes": ["Where the asymmetry is near 1, Vzz's sign and axis say little.", "The remaining notes are on the crystal's structure and ground state.", "The lowest calculated mixture of competing phases rests on the fitted energy of Cr, with which that metal's compounds are usually off by 0.1 eV for each of its atoms, and seldom by over 0.3. Alloys and other metal-rich compounds of Cr are left out in r²SCAN+U, and one of them might lower the mixture.", "The magnetic order is undecided, since the lowest states are too close to rank with confidence.", "The gap depends on the order: in r²SCAN+U and on the same k-points, another state, with opposed spins and no net moment, has a gap that is 0.17 eV wider.", "The electrons with a U may settle in several states, and this is the lowest that a search found in this cell."]}, "run_times": {"this_property": ["r²SCAN+U single point with electric field gradients (12 atoms, 256 k-points, spin-polarised): 33 s on 4 vCPUs (AMD EPYC)."]}}